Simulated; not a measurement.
{"material": "amorphous Sb₃₅Se₆₅", "nominal_atomic_percent": {"Sb": 35.0, "Se": 65.0}, "how_its_cells_were_made": "A learned potential (a NEP) made 4 melts of about 100 atoms. Molecular dynamics on the forces of r²SCAN+rVV10, by our DFT code at Γ and a low cutoff, cooled them from 1200 to 300 K at 14 K/ps, under 0.3 GPa. The same functional and build, without spin, then relaxed each glass's atoms and volume at 0 K. The load was chosen to bring six trial glasses near their measured densities when a learned potential cooled them. So fast a quench leaves more disorder than a real glass has, and keeps some of its melt's bonds. The composition may really crystallise or unmix.", "cell": "Number 3 of 4. One cell's values scatter about the glass's.", "atoms_in_the_cell": {"Sb": 36, "Se": 66}, "structure": {"method": "A quench on DFT's forces, last relaxed in r²SCAN+rVV10 by our DFT code.", "cubic_cell_side_angstrom": 14.698, "positions_angstrom": {"Sb": [[0.08, 1.51, 8.57], [11.94, 12.69, 3.04], [5.43, 13.86, 9.08], [6.4, 3.92, 11.74], [4.74, 6.78, 8.7], [9.52, 8.3, 9.93], [6.16, 2.03, 2.21], [8.37, 11.88, 7.7], [8.99, 14.53, 13.82], [4.44, 10.7, 6.16], [3.64, 1.78, 13.55], [0.17, 10.65, 5.16], [2.37, 10.68, 11.75], [3.34, 6.21, 12.9], [0.63, 6.52, 0.81], [2.87, 8.97, 2.87], [10.99, 11.91, 11.44], [6.69, 11.21, 2.89], [1.45, 12.8, 8.55], [11.68, 4.39, 10.91], [7.75, 5.97, 4.07], [12.1, 8.82, 6.69], [9.24, 4.15, 0.09], [11.9, 7.24, 3.14], [13.56, 8.65, 10.45], [0.88, 14.17, 2.78], [10.16, 10.09, 0.24], [0.2, 13.97, 14.02], [14.4, 3.07, 14.4], [6.9, 11.22, 11.31], [0.89, 5.58, 7.87], [10.93, 0.72, 9.2], [6.16, 8.66, 14.64], [11.09, 5.08, 6.32], [4.19, 4.37, 4.69], [8.3, 2.41, 5.88]], "Se": [[2.42, 13.81, 0.73], [6.24, 1.79, 14.29], [5.69, 12.4, 0.75], [7.65, 1.84, 10.7], [12.61, 4.85, 2.29], [2.05, 13.35, 11.81], [11.27, 13.25, 13.79], [1.81, 12.53, 5.97], [11.47, 7.95, 11.77], [10.56, 10.48, 2.77], [2.34, 8.18, 14.34], [14.32, 12.01, 2.0], [0.24, 4.17, 5.78], [5.29, 4.49, 2.3], [3.66, 7.86, 10.86], [12.44, 13.39, 9.86], [8.51, 8.07, 0.95], [4.68, 1.8, 5.07], [6.47, 1.53, 8.71], [14.47, 10.7, 11.88], [11.41, 5.59, 0.38], [6.46, 9.02, 5.7], [9.47, 3.69, 7.85], [7.66, 13.7, 3.32], [13.62, 7.34, 5.02], [6.31, 5.08, 6.05], [10.75, 10.3, 8.89], [13.63, 8.78, 1.89], [8.36, 10.39, 5.52], [13.47, 5.42, 12.68], [5.79, 6.22, 13.86], [3.06, 10.87, 9.24], [0.01, 3.86, 9.62], [3.32, 4.65, 8.13], [11.99, 6.68, 8.27], [4.22, 14.12, 12.39], [0.33, 6.6, 11.34], [10.76, 2.08, 0.21], [7.67, 12.14, 14.22], [3.01, 8.56, 5.44], [9.39, 0.59, 1.59], [9.44, 7.02, 5.85], [6.72, 5.42, 9.59], [9.41, 13.41, 4.93], [6.92, 10.08, 8.91], [4.35, 11.85, 3.82], [1.33, 2.17, 6.38], [12.66, 12.09, 5.46], [12.55, 8.98, 14.49], [8.7, 13.09, 10.85], [14.43, 9.73, 7.56], [13.86, 0.89, 1.37], [12.55, 1.47, 7.33], [1.85, 6.58, 3.06], [11.89, 1.87, 11.35], [8.45, 9.37, 12.14], [3.12, 0.11, 8.46], [10.33, 0.86, 5.06], [6.22, 13.21, 6.71], [9.46, 4.97, 12.32], [1.9, 4.08, 0.52], [5.38, 8.33, 2.43], [9.23, 3.8, 3.85], [3.87, 1.03, 3.0], [3.93, 3.16, 11.34], [0.71, 1.47, 12.6]]}}, "density": {"method": "The volume that r²SCAN+rVV10 gave in our DFT code, after its own quench.", "known_error": "It wasn't checked against measurements of glasses with Sb or Te.", "g_per_cm3": 5.02}, "thermal_conductivity": {"method": "Calculated by the harmonic theory of Allen and Feldman, in r²SCAN+rVV10 without spin, by our plane-wave PAW DFT code. That relaxed the cell's atoms again at its volume, to 0.003 eV/Å, and found its force constants by perturbation theory, at 300 eV and Γ. They were interpolated to 4×4×4 wavevectors, with the long-ranged forces of the Born charges. A mode's diffusivity sums its couplings to the others by the heat flux, and we gave that sum's delta function a Gaussian's standard deviation of 0.31 meV, which is four spacings of the lower half of the modes. The modes have Bose–Einstein statistics, and the structure is frozen at every temperature. Anharmonicity, the long free paths of sound waves, any electrons' heat and a film's interfaces are left out.", "known_error": "It usually reads low, and it failed its check on changes. For about 35 chalcogenide glasses and films at room temperature, it gave a median of about 0.75 of the measured value, and 0.6 to 1.15 for eight in ten. Most bulk selenides read about 0.7, as did Ge₂Sb₂Te₅, the best-measured film, while one laboratory's films and two Te-rich glasses mostly read high. It followed the changes among bulk Ge–Ga–Se glasses, but among like tellurides it did worse than assuming none. Other temperatures are unchecked, and many such glasses soften or crystallise below 600 K. Those checks were on cells that learned potentials had cooled, and none has tested cells that DFT cooled.", "cautions": ["Some of these results are doubtful; see the notes after them."], "at_300_k_w_per_m_k": 0.17, "along_x_y_and_z_at_300_k_w_per_m_k": [0.167, 0.169, 0.175], "by_temperature_w_per_m_k": {"100 K": 0.153, "150 K": 0.163, "200 K": 0.167, "250 K": 0.169, "300 K": 0.17, "400 K": 0.172, "500 K": 0.172, "600 K": 0.173}, "notes_on_the_results": {"cautions": ["In this cell, some interpolated modes away from Γ are imaginary, and are left out."]}}, "dielectric_response": {"method": "Perturbation theory in r²SCAN+rVV10 by our DFT code, on one shifted k-point, with the ions' part from the harmonic modes at Γ. One soft mode can dominate that part in a cell.", "known_error": "These weren't checked against measurements, and defect levels in a quenched cell's gap can inflate them. In 99 chalcogenide cells the electronic constant was a median 6% above that of a method in VASP, and the static one 9%.", "electronic_dielectric_constant": 9.84, "static_dielectric_constant": 20.9, "mean_born_charges_e": {"Sb": 3.07, "Se": -1.67}}, "run_times": ["r²SCAN+rVV10 relaxation, perturbation theory with a field and Allen–Feldman sums in our DFT code (102 atoms): 5,531 s on 16 vCPUs (Intel Xeon)."]}